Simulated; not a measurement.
{"formula": "YPO4·2H2O", "space_group": "C2/c", "property": "Seebeck coefficient against doping and temperature", "of": {"carriers": "holes"}, "method": {"name": "Boltzmann equation at a constant relaxation time, on r²SCAN's bands with spin–orbit coupling and without rVV10", "program": "The DFT code and BoltzTraP2 26.3.1", "known_error": "In our only tests with gaps over 1 eV in r²SCAN, on three oxides and TiCoSb, whose gaps reach 2.2 eV, it fell short of all 14 measured coefficients, typically by a third."}, "notes": ["BoltzTraP2 interpolated the bands from 108 k-points that symmetry leaves distinct, and misses further points near the edges by about 3 meV.", "Each mass is that of one parabolic band with as many holes and the same conductivity or Seebeck coefficient.", "The values without an axis are for grains of all orientations side by side. In so low a symmetry the axes are the conductivity's principal ones, which are found anew at each doping and temperature.", "While one sign of carrier conducts, the coefficient depends on how the relaxation time changes with energy, and not on its length. The second set of values has scattering in proportion to the density of states, which in doped crystals missed measurements by more, nearly always falling short, and sometimes had the wrong sign.", "Doping only moves the Fermi level in the static crystal's bands, which is crude at 10²¹ per cm³. Phonon drag and polarons are left out, and whether the crystal can be so doped or so heated isn't calculated.", "The remaining notes are on the crystal's structure and ground state.", "The gap in r²SCAN+rVV10 is typically 20 to 30% too narrow, by our tests."], "caution": "Some of these results are doubtful; see the notes after them.", "structure": {"cell": {"a": 6.136, "b": 14.89, "c": 5.551, "beta": 116.04}, "sites": [["Y", "4e", 0, 0.1697, 0.25], ["H", "8f", 0.2478, 0.0847, 0.7638], ["H", "8f", 0.2484, 0.0013, 0.5868], ["P", "4e", 0, 0.6696, 0.25], ["O", "8f", 0.0871, 0.2719, 0.5806], ["O", "8f", 0.2213, 0.0666, 0.5821], ["O", "8f", 0.2243, 0.3873, 0.922]], "relaxed_in": "r²SCAN+rVV10", "starting_structure": "a calculated one from the Materials Project"}, "values": {"net_doping_per_cm3": [1e+18, 1e+19, 1e+20, 1e+21], "seebeck_coefficient_microvolt_per_K": {"300 K": [789, 590, 393, 202], "600 K": [856, 658, 460, 262], "900 K": [889, 691, 492, 294]}, "seebeck_coefficient_with_scattering_by_density_of_states_microvolt_per_K": {"300 K": [730, 532, 337, 162], "600 K": [829, 631, 433, 240], "900 K": [874, 675, 477, 281]}, "seebeck_coefficient_by_axis_microvolt_per_K": {"best conducting": {"300 K": [796, 598, 400, 208], "600 K": [862, 664, 466, 268], "900 K": [895, 697, 499, 300]}, "second": {"300 K": [761, 562, 365, 170], "600 K": [823, 625, 427, 229], "900 K": [902, 704, 505, 306]}, "third": {"300 K": [813, 615, 418, 232], "600 K": [877, 679, 480, 282], "900 K": [856, 657, 459, 260]}}, "conductivity_over_relaxation_time_1e18_per_ohm_m_s": {"300 K": [0.0035, 0.035, 0.34, 3.2], "600 K": [0.0026, 0.026, 0.26, 2.5], "900 K": [0.0022, 0.022, 0.22, 2.1]}, "conductivity_over_relaxation_time_by_axis_1e18_per_ohm_m_s": {"best conducting": {"300 K": [0.0056, 0.056, 0.56, 5.3], "600 K": [0.0045, 0.045, 0.45, 4.4], "900 K": [0.0038, 0.038, 0.38, 3.7]}, "second": {"300 K": [0.0031, 0.031, 0.3, 2.6], "600 K": [0.0018, 0.018, 0.18, 1.7], "900 K": [0.0014, 0.014, 0.14, 1.4]}, "third": {"300 K": [0.0017, 0.017, 0.17, 1.7], "600 K": [0.0016, 0.016, 0.16, 1.6], "900 K": [0.0013, 0.013, 0.13, 1.2]}}, "fermi_level_below_the_valence_band_top_eV": {"300 K": [-0.18, -0.12, -0.06, 0.01], "600 K": [-0.41, -0.29, -0.17, -0.05], "900 K": [-0.66, -0.48, -0.3, -0.12]}, "conductivity_mass_in_electron_masses": {"300 K": [8.1, 8.1, 8.2, 8.8], "600 K": [11, 11, 11, 11], "900 K": [13, 13, 13, 13]}, "seebeck_mass_in_electron_masses": {"300 K": [9.8, 9.8, 9.8, 9.8], "600 K": [8.3, 8.3, 8.3, 8.1], "900 K": [7.1, 7.1, 7.1, 7.0]}, "highest_power_factor_over_relaxation_time_1e10_W_per_m_K2_s": {"300 K": 13, "600 K": 17, "900 K": 18}, "doping_at_that_power_factor_per_cm3": {"300 K": 1e+21, "600 K": 1e+21, "900 K": 1e+21}, "seebeck_coefficient_at_that_power_factor_microvolt_per_K": {"300 K": 202, "600 K": 262, "900 K": 294}, "gap_of_these_bands_eV": 6.62}, "ground_state": {"method": "r²SCAN+rVV10", "program": "dft", "energy_above_hull_meV_per_atom": 10, "magnetic_order": "none"}, "notes_on_the_results": {"notes": ["The holes are so heavy that they may hop rather than move in bands, which the calculation assumes.", "The bands have a gap of 6.62 eV, against a gap of 6.62 eV without spin–orbit coupling.", "Within 0.3 eV of their top, the valence bands have maxima at a point near k = (0.44, 0, −0.15) (2 valleys), at Γ (one valley, 0.06 eV lower), at the zone-boundary point k = (0.5, 0.5, −0.5) (one valley, 0.08 eV lower), at the zone-boundary point k = (0.5, 0.5, 0) (one valley, 0.18 eV lower) and further off at other points. Here k is in the reciprocal axes of the conventional cell. Valleys with a barrier of under 15 meV between them count as one.", "The highest power factor is sought among the dopings of 10¹⁷ to 10²¹ per cm³ that give the coefficient the carriers' own sign, and leave the Fermi level within 0.5 eV of the gap. At 300, 600 and 900 K it is still rising at one of those limits."]}, "run_times": {"this_property": ["r²SCAN single point (24 atoms, 48 k-points): 7 s on 4 vCPUs (AMD EPYC).", "r²SCAN single point (24 atoms, 192 k-points): 10 s on 16 vCPUs (AMD EPYC).", "r²SCAN single point with band energies (24 atoms, 48 k-points, bands at 98 k-points): 9 s on 16 vCPUs (AMD EPYC).", "r²SCAN single point with band energies (24 atoms, 48 k-points, bands at 15 k-points): 7 s on 4 vCPUs (AMD EPYC).", "r²SCAN+SOC single point with band energies, 3 runs (24 atoms, 48 k-points): from 11 s (bands at 5 k-points) to 34 s (bands at 80 k-points) on 16 vCPUs (AMD EPYC), summing to 68 s.", "BoltzTraP2, band interpolation and Boltzmann transport (24 atoms, 14 bands, 108 irreducible k-points): 6 s on 4 vCPUs (AMD EPYC).", "BoltzTraP2, band interpolation and search for valleys (24 atoms, 14 bands, 108 irreducible k-points): 3 s on 4 vCPUs (AMD EPYC).", "Together these used 25 vCPU-minutes."]}}